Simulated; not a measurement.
{"formula": "Nb2V4Co3C3", "space_group": "C2/c", "property": "orbital make-up of the electronic states", "method": {"name": "r²SCAN, with Löwdin's projections of the states", "program": "our DFT code", "known_error": "In our tests on 61 crystals, our DFT code and VASP agreed within 0.05 eV on a centre and 1 point on a share nine times in ten, but another choice of orbitals often changes a share by 10 to 60% of itself, and typically moves a centre by 0.1 eV, or by 0.3 for an early metal's d and 0.7 for a metal's p."}, "notes": ["Our DFT code projects the states on free atoms' orbitals, made orthogonal by Löwdin's method, and our own script averages over energy, so counts and shares are approximate.", "A shell's centre is the mean energy of the middle 80% of its filled states, over all its element's atoms, and its marks are the means around their 10% and 90% points. Its count includes its share of the bonds, so a formally empty shell has one too.", "Energies are from the Fermi level, and states are counted down to −12 eV, or −17 for Nb 4d, V 3d and C 2p. A shell may have gaps between its marks, so its centre is a mean and needn't be a level. Weight in a distant band can pull a mark far out, and the centre too.", "Densities of states are of both spins, and are converged to about 5%, except beside narrow peaks and in dips. Those at the Fermi level are averaged over about 0.1 eV, so beside a steep edge they take in its tail.", "The rest of the states lies in shells that aren't named, such as most elements' outer s, or in no orbital, as between the atoms. Most metals' empty p shells aren't projected on, so their neighbours' counts and shares take in part of that weight.", "The remaining notes are on the crystal's structure and ground state.", "r²SCAN puts the magnetic metals Cr, Fe and Co too low in energy beside many of their compounds, so one that has been made can seem unstable, most of all where that element is among its competing phases.", "r²SCAN can give a metal moments that are too large, or that the real one lacks, and can choose the wrong order."], "values": {"filled_shells": {"Nb 4d": {"electrons_per_atom": 4.2, "centre_eV": -3.0, "lower_mark_eV": -7.1, "upper_mark_eV": -0.6}, "V 3d": {"electrons_per_atom": 3.9, "centre_eV": -2.82, "lower_mark_eV": -6.4, "upper_mark_eV": -0.6}, "Co 3d": {"electrons_per_atom": 7.7, "centre_eV": -2.64, "lower_mark_eV": -4.1, "upper_mark_eV": -0.9}, "C 2p": {"electrons_per_atom": 3.3, "centre_eV": -4.63, "lower_mark_eV": -6.2, "upper_mark_eV": -2.7}}, "states_at_the_fermi_level_per_eV_per_atom": 0.56, "mean_states_per_eV_per_atom_in_ranges_from_the_fermi_level": {"−1.5 to 0 eV": 0.73, "−0.3 to 0 eV": 0.5, "0 to 0.3 eV": 0.65, "0 to 1.5 eV": 0.9}, "shares_at_the_fermi_level_percent": {"V 3d": 44, "Co 3d": 24, "Nb 4d": 22, "C 2p": 3, "the rest": 7}, "states_at_the_fermi_level_per_eV_per_atom_of_its_element": {"Nb 4d": 0.74, "V 3d": 0.73, "Co 3d": 0.54, "C 2p": 0.077}}, "structure": {"cell": {"a": 8.843, "b": 5.022, "c": 12.751, "beta": 103.57}, "sites": [["Nb", "8f", 0.0422, 0.0818, 0.8812], ["V", "8f", 0.1107, 0.4098, 0.0855], ["V", "8f", 0.2236, 0.4184, 0.4144], ["Co", "4e", 0, 0.4194, 0.25], ["Co", "8f", 0.2492, 0.1618, 0.2505], ["C", "4c", 0.25, 0.25, 0], ["C", "8f", 0.0836, 0.2496, 0.5005]], "relaxed_in": "r²SCAN", "starting_structure": "a calculated one from the Open Quantum Materials Database"}, "ground_state": {"method": "r²SCAN", "program": "our DFT code", "energy_above_hull_meV_per_atom": 46, "magnetic_order": "ferrimagnetic"}, "notes_on_the_results": {"notes": ["Within 1.5 eV of the Fermi level the density of states, per eV and atom and averaged over about 0.1 eV, is highest (1.13) at +1.35 eV. Within 1.5 eV of the Fermi level it is lowest (0.48) at −0.15 eV."]}, "run_times": {"this_property": ["Our DFT code, r²SCAN single point with density of states (24 atoms, 8×8×8 k-mesh, 16×16×16 k-mesh for the density of states, spin-polarised): 10 min on 16 vCPUs (AMD EPYC)."]}}